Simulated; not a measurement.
{"formula": "Sc4MgGa5", "space_group": "P4/mmm", "property": "Bader charges", "method": {"name": "r²SCAN, with Bader's analysis of the density", "program": "our DFT code", "known_error": "In our tests on over 100 crystals, our DFT code's and VASP's mean charges of an element differed by 0.01 e in the median, and by about 0.3 e at most, in perchlorates, where our DFT code's match a calculation with all the electrons."}, "notes": ["Sites are numbered by element in the order of the structure's list, and are given only where an element's atoms differ by 0.05 e or more.", "A Bader charge is not an oxidation state: in a salt it's usually smaller, and in an alloy it also counts how the atoms share the space.", "Our own script averages the atoms' charges, and gives any maximum of the density on a bond between two like atoms of a non-metal or metalloid to those atoms.", "Electrons between the atoms, as in an electride, count as an atom's unless the density has a maximum there."], "values": {"mean_charges_e": {"Sc": 1.37, "Mg": 1.57, "Ga": -1.41}, "charges_of_unlike_sites_e": {"Ga1": -1.35, "Ga2": -1.49, "Ga3": -1.36}, "mean_basin_volumes_Å3": {"Sc": 12.3, "Mg": 6.2, "Ga": 26.1}}, "structure": {"cell": {"a": 3.339, "c": 16.697}, "sites": [["Sc", "2g", 0, 0, 0.1961], ["Sc", "2g", 0, 0, 0.3996], ["Mg", "1a", 0, 0, 0], ["Ga", "1d", 0.5, 0.5, 0.5], ["Ga", "2h", 0.5, 0.5, 0.0955], ["Ga", "2h", 0.5, 0.5, 0.2998]], "relaxed_in": "r²SCAN", "starting_structure": "a calculated one from the Alexandria database"}, "ground_state": {"method": "r²SCAN", "program": "our DFT code", "energy_above_hull_meV_per_atom": 96, "magnetic_order": "none"}, "run_times": {"this_property": ["Our DFT code, r²SCAN single point with Bader charges (10 atoms, 484 k-points): 24 s on 4 vCPUs (AMD EPYC)."]}}